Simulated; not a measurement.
{"formula": "LiBiMgF6", "space_group": "P-31c", "property": "Bader charges", "method": {"name": "r²SCAN, with Bader's analysis of the density", "program": "our DFT code", "known_error": "In our tests on over 100 crystals, our DFT code's and VASP's mean charges of an element differed by 0.01 e in the median, and by about 0.3 e at most, in perchlorates, where our DFT code's match a calculation with all the electrons."}, "notes": ["A Bader charge is not an oxidation state: in a salt it's usually smaller, and in an alloy it also counts how the atoms share the space.", "Our own script averages the atoms' charges, and gives any maximum of the density on a bond between two like atoms of a non-metal or metalloid to those atoms.", "The values leave out spin–orbit coupling.", "The remaining notes are on the crystal's structure and ground state.", "Without spin–orbit coupling, the gap in r²SCAN of a compound of Pb, Bi or Po can be far wider than the real one, as it is in PbTe and Bi₂Te₃.", "With spin–orbit coupling a gap in r²SCAN is usually too narrow, so it needn't be nearer the real one than the gap without."], "structure": {"cell": {"a": 5.147, "c": 9.881}, "sites": [["Li", "2c", "1/3", "2/3", 0.25], ["Bi", "2b", 0, 0, 0], ["Mg", "2d", "2/3", "1/3", 0.25], ["F", "12i", 0.0052, 0.3584, 0.6383]], "relaxed_in": "r²SCAN", "starting_structure": "a calculated one from the Alexandria database"}, "values": {"mean_charges_e": {"Li": 0.92, "Bi": 2.3, "Mg": 1.79, "F": -0.83}, "mean_basin_volumes_Å3": {"Li": 2.9, "Bi": 17.3, "Mg": 4.4, "F": 14.8}}, "ground_state": {"method": "r²SCAN", "program": "our DFT code", "energy_above_hull_meV_per_atom": 24, "magnetic_order": "none"}, "run_times": {"this_property": ["Our DFT code, r²SCAN single point with Bader charges (18 atoms, 196 k-points): 30 s on 4 vCPUs (Intel Xeon)."]}}